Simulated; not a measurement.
{"series": "abstraction by a radical, as the reaction changes (crystal: Si; face: (001)-2×1; cover of the other sites: H; at a surface Ge atom next to Ge)", "what_changes": "the reaction", "about": "These values are gathered from the members' own records, and the series may have further members that aren't given here. A pair of members is compared in the methods that have both. The methods disagree on it if two put it in opposite orders, each by more than any stated margin, and it's otherwise too close to tell if one is within that margin. Signs are counted likewise. A percentage is null where the mean size is within the margin. Agreement between methods doesn't show that they're right.", "quantities": [{"quantity": "the largest rise on the whole way from the reactants to the products, any desorption included, in eV", "methods_and_checks": ["Plane-wave PAW DFT on slabs in the DFT code, with no zero-point terms. A learned potential proposed the structures, r²SCAN+rVV10 converged them, and any other method is a single point on those. This sort of step missed our check against measurements. Against 3 measured activation energies for an H atom to take hydrogen from silicon or diamond, with zero-point terms added and the lowest of our mechanisms for each, r²SCAN+rVV10 was off by 0.15 eV on average (131% of their mean size), and too low in each. Most of that error is diamond's, as silicon has almost no barrier. RPBE has no dispersion term, so can put a state that dispersion binds, as it does a large adsorbed molecule, far too high. The methods' agreement is therefore also counted without it. A value “on a cluster” is a hybrid's on the slab, corrected to the named method on a cluster that is cut from it, and so isn't independent of that hybrid's."], "members": [{"member": "Cl(g) + H* → HCl(g)", "note": "No saddle was found.", "r²SCAN+rVV10": 0.22, "CCSD(T) on a cluster": 0.18, "HSE06-D3(BJ)": 0.26, "rev-vdW-DF2": 0.22, "RPBE": 0.0, "ωB97M-V on a cluster": 0.19}, {"member": "H(g) + H* → H₂(g)", "note": "No saddle was found.", "r²SCAN+rVV10": 0.0}, {"member": "SiH₃(g) + H* → SiH₄(g)", "r²SCAN+rVV10": 0.22, "CCSD(T) on a cluster": 0.39, "HSE06-D3(BJ)": 0.33, "rev-vdW-DF2": 0.22, "RPBE": 0.26, "ωB97M-V on a cluster": 0.35}], "agreement": {"margin": 0.03, "all methods but CCSD(T) on a cluster and RPBE and ωB97M-V on a cluster": {"on_each_member's_sign": {"agree": 2, "disagree": 0}, "on_each_pair's_order": {"agree": 0, "disagree": 0, "too_close_to_tell": 1}}, "all methods": {"on_each_member's_sign": {"agree": 1, "disagree": 0, "too_close_to_tell": 1}, "on_each_pair's_order": {"agree": 0, "disagree": 0, "too_close_to_tell": 1}}, "HSE06-D3(BJ) against r²SCAN+rVV10": {"on_each_member's_sign": {"agree": 2, "disagree": 0}, "on_each_pair's_order": {"agree": 0, "disagree": 0, "too_close_to_tell": 1}, "mean_difference": 0.075, "mean_absolute_difference_as_percent_of_the_mean_size": 34.1, "mean_absolute_difference_in_changes_between_members_as_percent_of_their_mean_size": null}, "rev-vdW-DF2 against r²SCAN+rVV10": {"on_each_member's_sign": {"agree": 2, "disagree": 0}, "on_each_pair's_order": {"agree": 0, "disagree": 0, "too_close_to_tell": 1}, "mean_difference": 0.0, "mean_absolute_difference_as_percent_of_the_mean_size": 0.0, "mean_absolute_difference_in_changes_between_members_as_percent_of_their_mean_size": null}, "CCSD(T) on a cluster against r²SCAN+rVV10": {"on_each_member's_sign": {"agree": 2, "disagree": 0}, "on_each_pair's_order": {"agree": 0, "disagree": 0, "too_close_to_tell": 1}, "mean_difference": 0.065, "mean_absolute_difference_as_percent_of_the_mean_size": 47.7, "mean_absolute_difference_in_changes_between_members_as_percent_of_their_mean_size": null}, "RPBE against r²SCAN+rVV10": {"on_each_member's_sign": {"agree": 1, "disagree": 0, "too_close_to_tell": 1}, "on_each_pair's_order": {"agree": 0, "disagree": 0, "too_close_to_tell": 1}, "mean_difference": -0.09, "mean_absolute_difference_as_percent_of_the_mean_size": 59.1, "mean_absolute_difference_in_changes_between_members_as_percent_of_their_mean_size": null}, "ωB97M-V on a cluster against r²SCAN+rVV10": {"on_each_member's_sign": {"agree": 2, "disagree": 0}, "on_each_pair's_order": {"agree": 0, "disagree": 0, "too_close_to_tell": 1}, "mean_difference": 0.05, "mean_absolute_difference_as_percent_of_the_mean_size": 36.4, "mean_absolute_difference_in_changes_between_members_as_percent_of_their_mean_size": null}}}, {"quantity": "the reaction energy, in eV", "methods_and_checks": ["Plane-wave PAW DFT on slabs in the DFT code, with no zero-point terms. A learned potential proposed the structures, r²SCAN+rVV10 converged them, and any other method is a single point on those. This sort of step missed our check against measurements. Against 3 measured activation energies for an H atom to take hydrogen from silicon or diamond, with zero-point terms added and the lowest of our mechanisms for each, r²SCAN+rVV10 was off by 0.15 eV on average (131% of their mean size), and too low in each. Most of that error is diamond's, as silicon has almost no barrier. RPBE has no dispersion term, so can put a state that dispersion binds, as it does a large adsorbed molecule, far too high. The methods' agreement is therefore also counted without it. A value “on a cluster” is a hybrid's on the slab, corrected to the named method on a cluster that is cut from it, and so isn't independent of that hybrid's."], "members": [{"member": "Cl(g) + H* → HCl(g)", "r²SCAN+rVV10": -1.38, "CCSD(T) on a cluster": -1.25, "HSE06-D3(BJ)": -1.38, "rev-vdW-DF2": -1.46, "RPBE": -1.47, "ωB97M-V on a cluster": -1.35}, {"member": "H(g) + H* → H₂(g)", "r²SCAN+rVV10": -1.45, "CCSD(T) on a cluster": -1.4, "HSE06-D3(BJ)": -1.36, "rev-vdW-DF2": -1.62, "RPBE": -1.56, "ωB97M-V on a cluster": -1.41}, {"member": "SiH₃(g) + H* → SiH₄(g)", "r²SCAN+rVV10": -0.77, "CCSD(T) on a cluster": -0.83, "HSE06-D3(BJ)": -0.81, "rev-vdW-DF2": -0.86, "RPBE": -0.86, "ωB97M-V on a cluster": -0.92}], "agreement": {"margin": 0.03, "all methods but CCSD(T) on a cluster and RPBE and ωB97M-V on a cluster": {"on_each_member's_sign": {"agree": 3, "disagree": 0}, "on_each_pair's_order": {"agree": 2, "disagree": 0, "too_close_to_tell": 1}}, "all methods": {"on_each_member's_sign": {"agree": 3, "disagree": 0}, "on_each_pair's_order": {"agree": 2, "disagree": 0, "too_close_to_tell": 1}}, "HSE06-D3(BJ) against r²SCAN+rVV10": {"on_each_member's_sign": {"agree": 3, "disagree": 0}, "on_each_pair's_order": {"agree": 2, "disagree": 0, "too_close_to_tell": 1}, "mean_difference": 0.0167, "mean_absolute_difference_as_percent_of_the_mean_size": 3.6, "mean_absolute_difference_in_changes_between_members_as_percent_of_their_mean_size": 19.1}, "rev-vdW-DF2 against r²SCAN+rVV10": {"on_each_member's_sign": {"agree": 3, "disagree": 0}, "on_each_pair's_order": {"agree": 3, "disagree": 0}, "mean_difference": -0.113, "mean_absolute_difference_as_percent_of_the_mean_size": 9.4, "mean_absolute_difference_in_changes_between_members_as_percent_of_their_mean_size": 13.2}, "CCSD(T) on a cluster against r²SCAN+rVV10": {"on_each_member's_sign": {"agree": 3, "disagree": 0}, "on_each_pair's_order": {"agree": 3, "disagree": 0}, "mean_difference": 0.04, "mean_absolute_difference_as_percent_of_the_mean_size": 6.7, "mean_absolute_difference_in_changes_between_members_as_percent_of_their_mean_size": 27.9}, "RPBE against r²SCAN+rVV10": {"on_each_member's_sign": {"agree": 3, "disagree": 0}, "on_each_pair's_order": {"agree": 3, "disagree": 0}, "mean_difference": -0.0967, "mean_absolute_difference_as_percent_of_the_mean_size": 8.1, "mean_absolute_difference_in_changes_between_members_as_percent_of_their_mean_size": 2.9}, "ωB97M-V on a cluster against r²SCAN+rVV10": {"on_each_member's_sign": {"agree": 3, "disagree": 0}, "on_each_pair's_order": {"agree": 3, "disagree": 0}, "mean_difference": -0.0267, "mean_absolute_difference_as_percent_of_the_mean_size": 6.1, "mean_absolute_difference_in_changes_between_members_as_percent_of_their_mean_size": 27.9}}}]}